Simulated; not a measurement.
{"formula": "Mg2SnO4", "space_group": "Imma", "property": "band gap", "method": {"name": "HSE06, without phonons or spin–orbit coupling, but for the values that name the coupling", "program": "dft"}, "notes": ["The change that spin–orbit coupling makes to the gap is from HSE06 made self-consistent with it."], "caution": "The crystal's structure or ground state is in some doubt; see the notes after the results.", "structure": {"cell": {"a": 6.046, "b": 6.216, "c": 8.596}, "sites": [["Mg", "4c", 0.25, 0.25, 0.25], ["Mg", "4e", 0, 0.25, 0.6371], ["Sn", "4a", 0, 0, 0], ["O", "8h", 0, 0.0181, 0.2357], ["O", "8i", 0.2334, 0.25, 0.0037]], "relaxed_in": "r²SCAN", "starting_structure": "a calculated one from the Materials Project"}, "values": {"band_gap_eV": 4.48, "gap_type": "direct", "valence_top_at": "Γ", "conduction_bottom_at": "Γ", "least_direct_gap_eV": 4.48, "band_gap_with_spin_orbit_eV": 4.48, "least_direct_gap_with_spin_orbit_eV": 4.48}, "ground_state": {"method": "r²SCAN", "program": "dft", "energy_above_hull_meV_per_atom": 10, "band_gap_eV": 3.46, "band_gap_with_spin_orbit_eV": 3.46, "magnetic_order": "none"}, "notes_on_the_results": {"notes": ["The remaining notes are on the crystal's structure and ground state.", "The crystal lies 10 meV per atom above another structure of this formula, one from Alexandria in space group P4_122."], "on_the_method": {"known_error": "In our tests on crystals other than halides to which it gave 4 to 6 eV, HSE06 missed 14 measured band gaps by 0.4 eV on average, nearly always too narrow, and 28 edges of absorption by as much, either way."}}, "run_times": {"this_property": ["HSE06 single point with band energies (14 atoms, 3×3×3 k-mesh, bands at 1 k-point): 12 s on 16 vCPUs (Intel Xeon).", "HSE06+SOC single point with band energies (14 atoms, 3×3×3 k-mesh, bands at 1 k-point): 49 s on 16 vCPUs (AMD EPYC).", "Together these used 16 vCPU-minutes."]}}